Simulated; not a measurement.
{"formula": "Pb4V2O4(Se2O5)(SeO3)4", "space_group": "Fdd2", "property": "a calculation that gave no result", "of": "the paramagnet's gap, local moments and mass enhancement, from its d electrons' repulsion", "method": {"name": "DFT+DMFT, starting from the crystal as relaxed in r²SCAN", "program": "Quantum ESPRESSO 7.5", "settings": {"double_counting": "following", "kelvin": 600, "anion_u": true}, "in_general": "Dynamical mean-field theory solves open d shells' density–density repulsion by quantum Monte Carlo, without magnetic order, spin–orbit coupling or correlations between atoms. It starts from DFT, with a fixed U lowering anions' p levels. U is from linear response (±0.5 eV), and J 70% of the atom's. Gaps are mostly within 1 eV of measurement (Fe₂O₃'s is nearly doubled), γ within about threefold. Some Mott insulators stay metallic. Its bands are r²SCAN's, or PBEsol's if that loop fails, lets a d count run away or loses a high spin. In our tests its gaps on r²SCAN's and PBEsol's bands differed by up to about 0.8 eV, either way. On r²SCAN's its γ was lower in 9 of 10 metals, typically by 15%, and so further below measurement in 8. On r²SCAN's bands over a third of the high-spin oxides of Mn, Fe and Co didn't settle, and so got no values. On PBEsol's, the fluoride MnF₂'s gap is 2 to 4 eV too narrow. Quantum ESPRESSO gives the bands and U. TRIQS gives the orbitals and lattice sums, and w2dynamics the Monte Carlo, which TRIQS repeats. Our own scripts run the loop, fit the self-energy, and derive gaps, masses and γ."}, "notes": ["Its times may leave out other runs that it had begun."], "structure": {"cell": {"a": 12.318, "b": 25.007, "c": 13.1}, "sites": [["Pb", "16b", 0.1047, 0.2106, 0], ["Pb", "16b", 0.1172, 0.1306, 0.7175], ["V", "16b", 0.11, 0.1324, 0.2564], ["Se", "16b", 0.0972, 0.0599, 0.9587], ["Se", "16b", 0.1075, 0.4495, 0.7252], ["Se", "16b", 0.1188, 0.0292, 0.5074], ["O", "8a", 0, 0, 0.4443], ["O", "16b", 0.0146, 0.4268, 0.5337], ["O", "16b", 0.0281, 0.404, 0.7908], ["O", "16b", 0.0458, 0.208, 0.5627], ["O", "16b", 0.046, 0.0582, 0.8387], ["O", "16b", 0.0598, 0.0564, 0.6112], ["O", "16b", 0.0636, 0.1671, 0.1602], ["O", "16b", 0.0692, 0.2251, 0.8038], ["O", "16b", 0.0723, 0.1563, 0.3949], ["O", "16b", 0.0737, 0.3296, 0.4644], ["O", "16b", 0.0858, 0.3698, 0.205]], "relaxed_in": "r²SCAN", "starting_structure": "a measured one from the Crystallography Open Database"}, "notes_on_the_results": {"notes": ["In PBEsol without spin, the d shell of V has under 0.25 states in the nearest 1.5 eV of the filled bands or of the empty ones. That is this method's cut-off, so it finds no open shell to correlate."]}, "run_times": {"this_calculation": ["Quantum ESPRESSO, PBEsol ground state with its orbital projections (66 atoms): 7.5 min on 16 vCPUs (Intel Xeon)."]}}